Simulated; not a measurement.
{"reaction": "SiCl4(PMe3) → SiCl4 + PMe3", "what": "Loss of PMe3 from tetrachloro(trimethylphosphine)silicon as a neutral molecule, in the gas", "ligands": {"PMe3": "trimethylphosphine"}, "about": "Each species is calculated as one uncharged molecule in vacuum, in its lowest form found, whatever its form in a real solid, liquid or vapour. Molecules are chosen to fill series, and some have never been made.", "series": ["Loss of PMe3 from MCl4(PMe3) as a neutral molecule, in the gas", "Loss of L from SiCl4L as a neutral molecule, in the gas"], "method": {"program": "The DFT code, in Gaussian basis sets, with all electrons and scalar relativity (X2C).", "structures": "Shapes, conformers and spins were searched with the learned potential OrbMol-v2. The lowest few of each spin were then relaxed in PBE0-D3(BJ), which also gave the harmonic vibrations. That used x2c-TZVPPall on C and H, and the energies' basis on other atoms.", "energies": "Single points on those structures, each with a search for lower electronic states, in x2c-TZVPPall (quadruple zeta from K on) with added diffuse functions, and with no counterpoise correction. Open shells are unrestricted, and so is a singlet where that lowers it. Each species has the spin that is lowest in ωB97M-V, which is the main method. ωB97M(2) is a double hybrid.", "CCSD(T)": "On restricted Hartree–Fock orbitals, in x2c-TZVPPall, plus MP2's change on going to x2c-QZVPPall with added diffuse functions. Hf to Hg instead have cc-pwCVTZ-PP and cc-pwCVQZ-PP, with core potentials. The valence is correlated, with any shells just under it, and the rest is frozen. It isn't extrapolated to a complete basis.", "thermal_terms": "An ideal gas at 1 bar, of rigid rotors with PBE0-D3(BJ)'s unscaled harmonic vibrations. The entropy of modes under about 100 cm⁻¹ is damped by Grimme's formula. Only one conformer counts, so entropies and free energies of floppy molecules are rough. All the methods share these terms, and the spin–orbit shift.", "charges_and_bond_orders": "Intrinsic charges and spin populations come from the DFT code's own form of intrinsic atomic orbitals, and bond orders are Wiberg–Mayer indices in similar orbitals.", "spin_orbit_coupling": "Only degenerate radicals' first-order lowering is counted, from their PBE0 orbitals, or for a free atom from the DFT code's built-in PBE atom."}, "check_against_measurements": "This reaction counts as unchecked, as the check had too few cases like it. On 25 measured binding enthalpies of neutral ligands (mostly CO on transition metals, and amines and ethers on group 13), ωB97M-V is off by a mean of 13 kJ/mol (12%), and misses the marks that were set beforehand.", "check_of_the_search": "Of 139 random reactions that were searched again, with 2.5 times the effort and other random starts, 0 of 263 species and 2 of 32 saddles came out over 4 kJ/mol lower. The largest fall in a barrier was 41 kJ/mol (13%). The reaction enthalpies moved by a mean of 0.1 kJ/mol (0.04%). That leaves out 1 whose repeat hadn't ended.", "products_less_reactants": {"enthalpy_at_298_K_kJ_per_mol": {"ωB97M-V": 13.6, "PBE0-D3(BJ)": 31.8, "r²SCAN-D4": 22.7, "ωB97M(2)": 10.7, "CCSD(T)": 8.3}, "agreement": "The 5 values agree on its sign. They span 23 kJ/mol, or 172% of ωB97M-V's.", "its_parts_kJ_per_mol": {"ωB97M-V electronic energy": 20.5, "spin–orbit shift": 0.0, "PBE0-D3(BJ) zero-point energy": -5.6, "heating to 298 K": -1.2}, "PBE0-D3(BJ)_entropy_at_298_K_J_per_mol_K": 161, "ωB97M-V_Gibbs_energy_at_1_bar_kJ_per_mol": {"298 K": -34, "500 K": -69, "700 K": -102}, "D3(BJ)_dispersion's_part_of_PBE0's_value_kJ_per_mol": 28.5}, "the_broken_bond_in_PBE0-D3(BJ)": {"ligand": "PMe3", "distances_Å": {"Si–P": 2.394}, "bond_order": 0.59, "relaxed_force_constant_N_per_m": 93, "ligand's_intrinsic_charge_e": 0.46, "ligand's_Bader_charge_e": 0.15, "electronic_energy_to_part_the_unrelaxed_fragments_kJ_per_mol": 173, "their_relaxation_afterwards_kJ_per_mol": {"the rest": -119, "the ligand": -16}}, "ceilings_on_the_rate": {"method": "A rough ceiling, as no path was searched: the equilibrium constant, times the rate at which the two products would rejoin if every collision of hard spheres 5 Å across did so, and at most kT/h. A barrier to rejoining, a change of spin or the need to line up makes the real rate lower, perhaps by powers of ten. It's the forward rate alone, in the high-pressure limit, so a small molecule at a reactor's pressure can be far slower, and a surface far faster. The rates aren't checked against measurements, and an error of 10 kJ/mol changes one 8-fold at 300 °C. The methods share their entropies, whose error can be tenfold too, and isn't in the spread.", "200 °C": "In every method it's at the cap that kT/h sets, 10^13.0 per s, so the energies don't limit it.", "300 °C": "In every method it's at the cap that kT/h sets, 10^13.1 per s, so the energies don't limit it.", "400 °C": "In every method it's at the cap that kT/h sets, 10^13.1 per s, so the energies don't limit it."}, "species": [{"species": "SiCl4(PMe3)", "name": "tetrachloro(trimethylphosphine)silicon", "formula": "C3H9Cl4PSi", "spin": "singlet", "starts_relaxed": {"by the learned potential": 40, "by DFT, until clearly higher": 4}, "in_PBE0-D3(BJ)": {"bonds_to_the_centre": [{"ligand": "Cl", "count": 4, "distances_Å": {"Si–Cl": 2.108}, "bond_order": 0.76, "relaxed_force_constant_N_per_m": 204, "ligand's_intrinsic_charge_e": -0.37}, {"ligand": "PMe3", "count": 1, "distances_Å": {"Si–P": 2.394}, "bond_order": 0.59, "relaxed_force_constant_N_per_m": 93, "ligand's_intrinsic_charge_e": 0.46}], "angles_degrees": {"Cl–Si–Cl": [95, 119], "Cl–Si–P": [85, 86, 180]}, "centre's_charge_e": {"intrinsic": 0.98, "Bader": 2.86}, "dipole_moment_D": 7.41, "highest_filled_level_eV": -7.6, "orbital_gap_eV": 6.73, "zero_point_energy_kJ_per_mol": 320.3, "entropy_at_298_K_J_per_mol_K": 486, "strongest_harmonic_infrared_bands_[cm⁻¹,km/mol]": [[499, 271], [537, 281], [966, 59], [980, 85], [1309, 40]], "atoms_Å": "Si 0.000 0.000 0.000; Cl 0.701 -1.739 0.963; Cl 1.897 0.585 -0.687; Cl -0.771 0.863 1.753; Cl -1.293 -1.035 -1.292; C -0.464 1.991 -2.872; P -0.794 1.976 -1.093; C -0.050 3.497 -0.454; C -2.582 2.212 -0.934; H -0.844 2.909 -3.324; H -0.947 1.129 -3.331; H 0.610 1.920 -3.035; H 1.030 3.447 -0.585; H -0.444 4.366 -0.982; H -0.272 3.582 0.609; H -3.094 1.353 -1.366; H -2.894 3.123 -1.448; H -2.839 2.280 0.122"}}, {"species": "SiCl4", "name": "silicon tetrachloride", "formula": "Cl4Si", "spin": "singlet", "starts_relaxed": {"by the learned potential": 16, "by DFT, until clearly higher": 3}, "in_PBE0-D3(BJ)": {"bonds_to_the_centre": [{"ligand": "Cl", "count": 4, "distances_Å": {"Si–Cl": 2.022}, "bond_order": 0.91, "relaxed_force_constant_N_per_m": 307, "ligand's_intrinsic_charge_e": -0.28}], "angles_degrees": {"Cl–Si–Cl": [109, 110]}, "centre's_charge_e": {"intrinsic": 1.13, "Bader": 2.96}, "dipole_moment_D": 0.0, "highest_filled_level_eV": -9.56, "orbital_gap_eV": 8.68, "zero_point_energy_kJ_per_mol": 19.2, "entropy_at_298_K_J_per_mol_K": 332, "strongest_harmonic_infrared_bands_[cm⁻¹,km/mol]": [[216, 16], [619, 517]], "atoms_Å": "Si 0.000 0.000 0.000; Cl 1.470 -1.113 -0.829; Cl 0.622 1.916 0.169; Cl -0.445 -0.730 1.832; Cl -1.647 -0.074 -1.170"}}, {"species": "PMe3", "name": "trimethylphosphine", "formula": "C3H9P", "smiles": "CP(C)C", "spin": "singlet"}], "run_times": ["search over shapes, conformers and spins, with the learned potential OrbMol-v2, 3 runs (5 to 18 atoms): 17 to 163 s each on 4 vCPUs (AMD EPYC, Intel Xeon).", "PBE0-D3(BJ) relaxations and vibrations, in the DFT code (18 atoms): 306 s on 8 vCPUs (AMD EPYC).", "single points in four functionals, with PBE0's charges and bond orders, in the DFT code (18 atoms): 141 s on 8 vCPUs (AMD EPYC).", "PBE0-D3(BJ) relaxations and vibrations, in the DFT code, 2 runs (5 to 13 atoms): 23 to 87 s each on 4 vCPUs (AMD EPYC).", "single points in four functionals, with PBE0's charges and bond orders, in the DFT code, 2 runs (5 to 13 atoms): 20 to 56 s each on 4 vCPUs (AMD EPYC).", "CCSD(T) in a triple-zeta basis, and MP2 in a quadruple-zeta one, in the DFT code (18 atoms): 447 s on 32 vCPUs (AMD EPYC).", "CCSD(T) in a triple-zeta basis, and MP2 in a quadruple-zeta one, in the DFT code (5 atoms): 15 s on 8 vCPUs (AMD EPYC).", "CCSD(T) in a triple-zeta basis, and MP2 in a quadruple-zeta one, in the DFT code (13 atoms): 18 s on 16 vCPUs (AMD EPYC).", "PBE0-D3(BJ) single points of the two unrelaxed fragments, in the DFT code (5 atoms): 11 s on 4 vCPUs (AMD EPYC)."]}